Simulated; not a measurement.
{"formula": "MgV2O6", "space_group": "C2/m", "property": "relaxed structure and ground state", "method": {"name": "AM05", "program": "VASP 6.6.1", "in_general": "The crystal is relaxed with density functional theory in VASP, a plane-wave PAW code, using AM05, a GGA functional, with spin. DFT starts from a learned potential's guess (PET-MAD or PET-OMat) where that lies near the starting structure, and from the starting structure too where the guess goes far. A few collinear magnetic orders are tried wherever a moment survives, and the relaxation keeps the starting symmetry unless such an order lowers it. All this is at 0 K, for perfectly ordered crystals, without zero-point energy, spin–orbit coupling, a Hubbard U or long-range dispersion forces. VASP gives the energies, forces and stresses, and our own optimiser moves the atoms and the cell, with the stress corrected for the finite cutoff."}, "values": {"volume_Å3_per_atom": 13.47, "density_g_per_cm3": 3.04, "band_gap_eV": 2.52, "least_direct_gap_eV": 2.7, "magnetic_order": "none"}, "structure": {"cell": {"a": 10.046, "b": 3.482, "c": 6.996, "beta": 97.83}, "sites": [["Mg", "2a", 0, 0, 0], ["V", "4i", 0.2591, 0, 0.6901], ["O", "4i", 0.1219, 0, 0.7899], ["O", "4i", 0.2234, 0, 0.3948], ["O", "4i", 0.3911, 0, 0.8653]], "relaxed_in": "AM05", "starting_structure": "a measured one from the Crystallography Open Database", "before_relaxation": {"space_group": "C2/m", "cell": {"a": 9.279, "b": 3.502, "c": 6.731, "beta": 111.77}, "sites": [["Mg", "2a", 0, 0, 0], ["V", "4i", 0.1949, 0, 0.6564], ["O", "4i", 0.0393, 0, 0.7236], ["O", "4i", 0.307, 0, 0.4348], ["O", "4i", 0.3483, 0, 0.8867]]}}, "measured": ["The calculation began from the structure of COD 1522587 (Ng and Calvo, Canadian Journal of Chemistry 50, 3619, 1972)."], "notes_on_the_results": {"notes": ["Relaxed MgV₂O₆: space group C2/m, 9 atoms in the primitive cell, 13.47 Å³ per atom, 3.04 g/cm³", "Neighbours: Mg has 6 O (2 at 2.04 and 4 at 2.20 Å) [MgO₆ octahedron, angles 75 to 105°]. V has 5 O at 1.63 to 2.05 Å [distorted VO₅ square pyramid]. O1 has 1 V at 1.63 Å and 1 Mg at 2.04 Å. O2 has 3 V (2 at 1.86 and 1 at 2.05 Å). O3 has 1 V at 1.68 Å and 2 Mg at 2.20 Å. The shortest V–V distance is 3.16 Å, Mg–Mg 3.48 Å and Mg–V 3.49 Å.", "DFT ends in this structure both from the starting structure and from a learned potential's guess.", "Elemental O couldn't be calculated in AM05, so there is no formation energy.", "Magnetism: no moments survive from a start with parallel spins.", "Band gap (AM05): 2.52 eV, indirect, from the zone-boundary point k = (0, 0, 0.5) to the zone-boundary point k = (0.5, 0.5, 0). The least direct gap is 2.70 eV, at a point near k = (0.09, 0, −0.24). Here k is in the reciprocal axes of the conventional cell."]}, "run_times": {"this_calculation": ["VASP, AM05 single point, 3 runs (9 atoms): from 34 s (60 k-points, spin-polarised, light settings) to 64 s (200 k-points) on 16 vCPUs (AMD EPYC), summing to 2.4 min.", "The learned potential PET-OMat, finite-difference Hessian to precondition DFT's relaxation, 3 runs (9 atoms): 7 to 10 s each on 4 vCPUs (AMD EPYC), summing to 27 s.", "VASP, AM05 relaxation, 3 runs (9 atoms): from 3.6 min (30 k-points, 3 steps) to 17 min (30 k-points, 21 steps) on 16 vCPUs (AMD EPYC), summing to 25 min.", "VASP, AM05 single point with band energies (9 atoms, 80 k-points, bands at 246 k-points): 2.0 min on 16 vCPUs (AMD EPYC).", "Together these used 7.8 vCPU-hours."]}}